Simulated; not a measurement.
{"formula": "Na5Sm4Si4O16F", "space_group": "I-4", "property": "electric field gradients and quadrupole couplings", "method": {"name": "r²SCAN", "program": "our DFT code", "known_error": "In our tests on 74 crystals, 83 quadrupole couplings of various elements lay typically 10% from the measured ones, and within 25% four times in five, though small ones can be far off."}, "notes": ["The gradients are for atoms at rest. Vzz is the tensor's principal value of largest size. A coupling is the size of eQVzz/h, for the isotope's tabulated quadrupole moment Q (Stone, IAEA, INDC(NDS)-0833, 2021). A site's number counts its element's sites in the structure's order.", "Any hyperfine field from the 4f moments of Sm is left out.", "The remaining notes are on the crystal's structure and ground state.", "Sm is calculated as trivalent, with its 4f electrons held in the core, so their moment and levels are left out. Its PAW file is pslibrary's, regenerated with an added f projector that was set by agreement with VASP.", "Sm's empty 4f level may really lie below the conduction band, and narrow the gap.", "The gap in r²SCAN is usually too narrow, unless a real 4f level lies inside it."], "structure": {"cell": {"a": 11.768, "c": 5.455}, "sites": [["Na", "2a", 0, 0, 0], ["Na", "8g", 0.0889, 0.3944, 0.4866], ["Sm", "8g", 0.1164, 0.8167, 0.4773], ["Si", "8g", 0.1026, 0.2474, 0.9898], ["O", "8g", 0.035, 0.2116, 0.7413], ["O", "8g", 0.0477, 0.1849, 0.2273], ["O", "8g", 0.1075, 0.3851, 0.0239], ["O", "8g", 0.2026, 0.7671, 0.0591], ["F", "2b", 0, 0, 0.5]], "relaxed_in": "r²SCAN", "starting_structure": "a calculated one from the Materials Project"}, "values": {"sites": {"Na1": {"Vzz_1e21_V_per_m2": -0.015, "asymmetry": 0.0, "Vzz_axis": "along c (towards a neighbouring F)", "isotope": "23Na", "quadrupole_coupling_size_MHz": 0.037, "highest_NQR_line_MHz": 0.018}, "Na2": {"Vzz_1e21_V_per_m2": -0.8, "asymmetry": 0.64, "Vzz_axis": "towards a neighbouring O", "isotope": "23Na", "quadrupole_coupling_size_MHz": 2.01, "highest_NQR_line_MHz": 1.07}, "Sm": {"Vzz_1e21_V_per_m2": null}, "Si": {"Vzz_1e21_V_per_m2": 1.07, "asymmetry": 0.24}, "O1": {"Vzz_1e21_V_per_m2": 3.68, "asymmetry": 0.23, "isotope": "17O", "quadrupole_coupling_size_MHz": 2.28, "highest_NQR_line_MHz": 0.677}, "O2": {"Vzz_1e21_V_per_m2": 3.77, "asymmetry": 0.16, "isotope": "17O", "quadrupole_coupling_size_MHz": 2.34, "highest_NQR_line_MHz": 0.697}, "O3": {"Vzz_1e21_V_per_m2": 3.49, "asymmetry": 0.52, "isotope": "17O", "quadrupole_coupling_size_MHz": 2.16, "highest_NQR_line_MHz": 0.62}, "O4": {"Vzz_1e21_V_per_m2": 3.69, "asymmetry": 0.49, "isotope": "17O", "quadrupole_coupling_size_MHz": 2.29, "highest_NQR_line_MHz": 0.658}, "F": {"Vzz_1e21_V_per_m2": -3.49, "asymmetry": 0.0}}}, "ground_state": {"method": "r²SCAN", "program": "our DFT code", "energy_above_hull_meV_per_atom": 0, "magnetic_order_without_4f_moments": "none"}, "notes_on_the_results": {"notes": ["In 10²¹ V/m², Vzz comes out as −12.1 (asymmetry 0.49) at Sm. That isn't given as a value, since the 4f electrons are frozen as a round shell, which leaves out their own gradient."]}, "run_times": {"this_property": ["Our DFT code, r²SCAN single point with electric field gradients (30 atoms, 160 k-points): 15 s on 16 vCPUs (AMD EPYC)."]}}